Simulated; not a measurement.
{"material": "amorphous Ge₂₄As₁₀Sb₈Te₅₈", "nominal_atomic_percent": {"As": 10.0, "Ge": 24.0, "Sb": 8.0, "Te": 58.0}, "how_its_cells_were_made": "A learned potential (a NEP) cooled 6 melts of about 100 atoms (starting temperature 1200 K) at 0.7 K/ps, under 0.3 GPa, and another, PET-MAD, annealed them. VASP, in r²SCAN+rVV10 without spin, then relaxed each glass's atoms and volume at 0 K. The melts were cooled under a load, which was chosen to bring six trial glasses near their measured densities. So fast a quench leaves more disorder than a real glass has, and the composition may really crystallise or unmix.", "cell": "Number 4 of 6. One cell's values scatter about the glass's.", "atoms_in_the_cell": {"As": 10, "Ge": 24, "Sb": 8, "Te": 58}, "structure": {"method": "A learned potential's quench, last relaxed in r²SCAN+rVV10 by our DFT code.", "cubic_cell_side_angstrom": 14.89, "positions_angstrom": {"As": [[8.7, 12.92, 4.78], [12.22, 7.38, 2.38], [12.7, 5.49, 0.89], [9.86, 10.0, 6.12], [0.64, 0.27, 8.99], [10.82, 4.22, 1.98], [3.7, 3.9, 2.45], [1.22, 2.18, 10.5], [4.58, 10.41, 2.49], [2.54, 7.39, 0.53]], "Ge": [[13.96, 8.99, 1.67], [7.87, 12.99, 10.18], [14.28, 7.66, 9.4], [2.94, 8.47, 2.75], [2.57, 0.81, 7.55], [7.07, 6.26, 9.35], [2.05, 1.72, 14.09], [9.75, 11.46, 0.7], [2.97, 0.22, 2.67], [8.3, 14.27, 2.7], [4.85, 3.4, 7.76], [2.1, 4.96, 0.84], [9.32, 7.85, 7.36], [10.39, 8.23, 1.0], [0.87, 10.73, 8.23], [8.78, 4.14, 6.32], [9.55, 5.73, 12.41], [13.78, 5.33, 12.84], [6.34, 6.66, 3.43], [14.1, 1.59, 11.86], [8.81, 14.16, 13.34], [3.29, 7.3, 7.61], [4.36, 10.61, 8.91], [8.26, 1.63, 14.71]], "Sb": [[0.25, 12.44, 3.44], [4.68, 8.05, 13.85], [12.56, 6.54, 5.91], [14.61, 3.9, 9.05], [0.33, 13.17, 13.34], [7.35, 2.03, 10.94], [11.83, 13.32, 7.91], [1.59, 10.7, 11.98]], "Te": [[2.45, 3.33, 6.69], [4.85, 14.88, 4.47], [8.79, 6.42, 0.07], [12.32, 9.34, 5.51], [2.25, 12.97, 1.44], [7.41, 14.51, 6.42], [6.26, 3.85, 5.57], [2.62, 12.4, 9.85], [2.49, 4.18, 13.26], [12.54, 3.57, 11.0], [13.28, 11.49, 1.52], [0.54, 7.72, 7.08], [2.62, 14.62, 12.49], [3.73, 6.46, 4.2], [9.04, 0.04, 8.71], [13.75, 1.5, 7.52], [13.93, 10.15, 10.15], [1.08, 1.53, 3.87], [10.37, 10.9, 8.52], [7.5, 11.73, 14.26], [10.12, 2.02, 5.48], [3.98, 10.75, 13.78], [3.54, 8.44, 10.11], [6.36, 14.31, 11.93], [0.81, 6.22, 11.05], [11.28, 9.9, 14.06], [0.61, 8.98, 3.76], [0.31, 8.2, 14.34], [9.56, 11.78, 11.7], [3.31, 9.93, 6.47], [14.44, 12.56, 6.82], [14.35, 1.61, 14.5], [12.02, 6.54, 8.77], [2.89, 13.61, 5.97], [4.16, 1.66, 0.82], [4.87, 4.91, 9.88], [12.18, 3.17, 4.07], [4.91, 0.98, 8.72], [6.97, 10.98, 8.67], [5.87, 4.89, 1.41], [9.72, 6.32, 5.09], [9.96, 1.2, 11.51], [13.21, 14.04, 11.44], [6.26, 8.66, 1.32], [8.94, 4.41, 8.93], [5.7, 10.27, 4.9], [11.24, 13.56, 5.11], [6.25, 12.96, 1.61], [9.26, 9.87, 2.73], [11.9, 7.22, 12.28], [7.9, 7.65, 11.36], [6.81, 3.42, 13.33], [10.49, 13.91, 1.25], [7.51, 1.9, 2.43], [13.84, 0.04, 2.99], [14.81, 4.7, 2.28], [6.62, 7.71, 7.21], [10.79, 2.65, 14.75]]}}, "density": {"method": "The volume that VASP's r²SCAN+rVV10 gave after the learned potential's quench.", "known_error": "It was about 4% under the measured density in 32 chalcogenide glasses and films.", "g_per_cm3": 5.47}, "thermal_conductivity": {"method": "Calculated by the harmonic theory of Allen and Feldman, in r²SCAN+rVV10 without spin, by our plane-wave PAW DFT code. That relaxed the cell's atoms again at its volume, to 0.003 eV/Å, and found its force constants by perturbation theory, at 300 eV and Γ. They were interpolated to 4×4×4 wavevectors, with the long-ranged forces of the Born charges. A mode's diffusivity sums its couplings to the others by the heat flux, and we gave that sum's delta function a Gaussian's standard deviation of 0.29 meV, which is four spacings of the lower half of the modes. The modes have Bose–Einstein statistics, and the structure is frozen at every temperature. Anharmonicity, the long free paths of sound waves, any electrons' heat and a film's interfaces are left out.", "known_error": "It usually reads low, and it failed its check on changes. For about 35 chalcogenide glasses and films at room temperature, it gave a median of about 0.75 of the measured value, and 0.6 to 1.15 for eight in ten. Most bulk selenides read about 0.7, as did Ge₂Sb₂Te₅, the best-measured film, while one laboratory's films and two Te-rich glasses mostly read high. It followed the changes among bulk Ge–Ga–Se glasses, but among like tellurides it did worse than assuming none. Other temperatures are unchecked, and many such glasses soften or crystallise below 600 K.", "at_300_k_w_per_m_k": 0.143, "along_x_y_and_z_at_300_k_w_per_m_k": [0.147, 0.147, 0.134], "by_temperature_w_per_m_k": {"100 K": 0.134, "150 K": 0.139, "200 K": 0.141, "250 K": 0.142, "300 K": 0.143, "400 K": 0.143, "500 K": 0.143, "600 K": 0.144}}, "dielectric_response": {"method": "Perturbation theory in r²SCAN+rVV10 by our DFT code, on one shifted k-point, with the ions' part from the harmonic modes at Γ. One soft mode can dominate that part in a cell.", "known_error": "These weren't checked against measurements, and defect levels in a quenched cell's gap can inflate them. In 99 chalcogenide cells the electronic constant was a median 6% above that of a method in VASP, and the static one 9%. In this cell, the program warned that the k-points may be too few for this response.", "electronic_dielectric_constant": 17.7, "static_dielectric_constant": 30.0, "mean_born_charges_e": {"As": 0.46, "Ge": 2.09, "Sb": 2.72, "Te": -1.32}}, "run_times": ["r²SCAN+rVV10 relaxation, perturbation theory with a field and Allen–Feldman sums in our DFT code (100 atoms): 3,161 s on 16 vCPUs (AMD EPYC)."]}